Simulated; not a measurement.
{"formula": "Pd3PtAg2", "space_group": "P2_1/m", "property": "electric field gradients and quadrupole couplings", "method": {"name": "r²SCAN", "program": "our DFT code", "known_error": "These runs use's own PAW data, which differ from the ground state's."}, "notes": ["The gradients are for atoms at rest. Vzz is the tensor's principal value of largest size. A coupling is the size of eQVzz/h, for the isotope's tabulated quadrupole moment Q (Stone, IAEA, INDC(NDS)-0833, 2021). A site's number counts its element's sites in the structure's order.", "Spin–orbit coupling is left out, which can move the gradients at and beside Pt. In our tests it moved some heavy elements' by next to nothing, and Bi's in Bi₂Se₃ by over half.", "We haven't compared a gradient at Pt with measurement, so the known error doesn't cover it."], "caution": "Some of these results are doubtful; see the notes after them.", "structure": {"cell": {"a": 7.99, "b": 2.778, "c": 8.468, "beta": 90.85}, "sites": [["Pd", "2e", 0.1183, 0.25, 0.4125], ["Pd", "2e", 0.6216, 0.25, 0.0859], ["Pd", "2e", 0.6253, 0.25, 0.7497], ["Pt", "2e", 0.1287, 0.25, 0.7503], ["Ag", "2e", 0.1281, 0.25, 0.0831], ["Ag", "2e", 0.6271, 0.25, 0.4198]], "relaxed_in": "r²SCAN", "starting_structure": "a calculated one from the Alexandria database"}, "values": {"sites": {"Pd1": {"Vzz_1e21_V_per_m2": 1.95, "asymmetry": 0.77, "isotope": "105Pd", "quadrupole_coupling_size_MHz": 31.0, "highest_NQR_line_MHz": 8.53}, "Pd2": {"Vzz_1e21_V_per_m2": -4.04, "asymmetry": 0.03, "isotope": "105Pd", "quadrupole_coupling_size_MHz": 64.5, "highest_NQR_line_MHz": 19.3}, "Pd3": {"Vzz_1e21_V_per_m2": -3.15, "asymmetry": 0.31, "isotope": "105Pd", "quadrupole_coupling_size_MHz": 50.2, "highest_NQR_line_MHz": 14.8}, "Pt": {"Vzz_1e21_V_per_m2": -8.38, "asymmetry": 0.02, "Vzz_axis": "at 86° to its shortest bond (to Pd)"}, "Ag1": {"Vzz_1e21_V_per_m2": -2.63, "asymmetry": 0.73}, "Ag2": {"Vzz_1e21_V_per_m2": 1.73, "asymmetry": 0.41}}}, "ground_state": {"method": "r²SCAN", "program": "our DFT code", "energy_above_hull_meV_per_atom": 36, "magnetic_order": "none"}, "notes_on_the_results": {"notes": ["At Pt, a coarser mesh of k-points changes the gradient by 6%.", "By Löwdin's projections in our DFT code, Pt's d orbitals hold 9.11 electrons, and dxy + dx²−y² − (dxz + dyz)/2 − dz² is −0.24, with z along the axis of Vzz. These counts move charge from anions to cations, so they compare only between sites with like neighbours, and to about 0.03 electron. A positive imbalance makes Vzz more positive, but uneven p orbitals, which aren't counted, often outweigh it.", "The gradient at Pd1, Pd2, Pd3 and Pt is what is left of large parts that cancel. In our repeats of gradients over 0.3 × 10²¹ V/m² that passed our other checks, our DFT code's and VASP's sizes differed by over a quarter at 3 of 36 sites of Pd.", "At Pd1, Pd2, Pd3, Ag1 and Ag2, a coarser mesh of k-points may change the gradient by up to a quarter, or by 0.04 × 10²¹ V/m² where it is small."]}, "run_times": {"this_property": ["Our DFT code, r²SCAN single point with electric field gradients (12 atoms, 960 k-points): 32 s on 16 vCPUs (Intel Xeon).", "Our DFT code, r²SCAN single point with electric field gradients on a coarser k-mesh as a check (12 atoms, 480 k-points): 75 s on 4 vCPUs (Intel Xeon).", "Our DFT code, r²SCAN single point (12 atoms, 480 k-points): 26 s on 16 vCPUs (Intel Xeon).", "Together these used 20 vCPU-minutes."]}}